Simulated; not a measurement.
{"formula": "EuHfO3", "space_group": "Imma", "property": "relaxed structure and formation energy", "method": {"name": "r²SCAN", "program": "dft", "known_error": "On oxides and halides in our tests, it missed measured formation enthalpies by 0.07 eV per atom and volumes by 1% on average. Its competing phases and elements may have used any of our builds. Put on one zero, their energies agreed within 0.13 meV per atom in nine of ten, but about one magnetic run in fifty ended in another state."}, "notes": ["A learned potential took the relaxation's first steps, and DFT finished it. No distortion of lower symmetry was looked for, except any that an order of spins or orbitals brings, so the crystal may be unstable against one.", "The values with spin–orbit coupling rest on a further run, with no atom moved and the spins started along c. All the others leave it out.", "The hull is built from a list of measured and predicted phases of these elements, in the same method. Most of those were relaxed by a learned potential and then loosely by DFT, which in a few left the potential's cell as it was.", "In our tests the cohesive energies of 22 transition metals missed by 0.4 eV per atom on average, and a compound carries its elements' errors in proportion.", "A label such as O1 counts that element's sites, in the structure's order.", "The formation energy is relative to distorted bcc Eu (antiferromagnetic in r²SCAN), hcp Hf and O₂ molecules.", "r²SCAN can make the volume of a compound of divalent Eu 5% too small.", "Its two gaps alone don't show whether spin–orbit coupling has inverted the bands.", "With spin–orbit coupling a gap in r²SCAN is usually too narrow, unless the bands are inverted, so it needn't be nearer the real one than the gap without.", "r²SCAN can choose the wrong magnetic order, or give one to a crystal that really has none."], "caution": "Some of these results are doubtful; see the notes after them.", "structure": {"cell": {"a": 5.771, "b": 8.107, "c": 5.796}, "sites": [["Eu", "4e", 0, 0.25, 0.4871], ["Hf", "4a", 0, 0, 0], ["O", "4e", 0, 0.25, 0.9144], ["O", "8g", 0.25, 0.0474, 0.25]], "relaxed_in": "r²SCAN", "before_relaxation": {"source": "a calculated one from the Open Quantum Materials Database", "space_group": "Imma", "cell": {"a": 5.688, "b": 7.976, "c": 5.705}, "sites": [["Eu", "4e", 0, 0.25, 0.4836], ["Hf", "4a", 0, 0, 0], ["O", "4e", 0, 0.25, 0.9026], ["O", "8g", 0.25, 0.0548, 0.25]]}}, "values": {"formation_energy_eV_per_atom": -3.611, "energy_above_hull_meV_per_atom": 6, "cohesive_energy_eV_per_atom": 7.02, "band_gap_eV": 0.33, "gap_is_direct": true, "least_direct_gap_eV": 0.33, "density_g_per_cm3": 9.27, "volume_Å3_per_atom": 13.56, "magnetic_order": "ferromagnetic", "kind_of_order_is_decided_in_this_method": false, "net_moment_μB_per_formula_unit": 7.0, "formation_energy_with_spin_orbit_eV_per_atom": -3.607, "band_gap_with_spin_orbit_eV": 0.08, "dimensions_of_bonding": 3, "is_polar": false, "nearest_neighbours_Å": {"Hf–O": 2.08, "Eu–O": 2.48}, "neighbours": {"Eu": "11 O (5 at 2.48 to 2.58 and 6 at 2.94 to 3.20 Å) [1 more O at 3.32 Å]", "Hf": "6 O (4 at 2.08 and 2 at 2.09 Å) [HfO₆ octahedron]", "O1": "2 Hf at 2.09 Å (152° apart) and 3 Eu (1 at 2.48 and 2 at 2.94 Å)", "O2": "2 Hf at 2.08 Å (159° apart) and 4 Eu (2 at 2.58 and 2 at 3.20 Å)"}, "shortest_distances_of_other_pairs_Å": {"Eu–Hf": 3.48, "Eu–Eu": 3.98}, "lowest_mixture_of_other_formulas": [{"formula": "Eu4Hf3O10", "space_group": "Cmce", "share_of_atoms": 0.773, "formation_energy_eV_per_atom": -3.52, "structure_is_by_analogy": true}, {"formula": "Eu2Hf7O16", "space_group": "R-3", "share_of_atoms": 0.227, "formation_energy_eV_per_atom": -3.726, "structure_is_by_analogy": true}], "energy_above_that_mixture_meV_per_atom": -44}, "notes_on_the_results": {"notes": ["Through its 11 O, Eu shares faces with 4 Eu and 6 Hf, edges with 2 Eu and 2 Hf, and corners with 10 Eu. Through its 6 O, Hf shares faces with 6 Eu, edges with 2 Eu, and corners with 6 Hf (Hf–O–Hf 152 to 159°).", "The crystal lies 6 meV per atom above another structure of this formula, one built by analogy with a form of SrHfO₃, in space group Pnma. That structure has a formation energy of −3.617 eV per atom and 13.5 Å³ per atom, and is listed with 20 atoms in its primitive cell. On its own mesh of k-points, that structure's gap is 0.7 eV in r²SCAN (a full calculation may find another magnetic order, and a gap that differs by about 1 eV).", "The relaxed crystal is itself among the listed phases, one built by analogy.", "The magnetic order is undecided, since the lowest states are too close to rank with confidence.", "The gap depends on the order: in r²SCAN and on the same k-points, another state, with opposed spins and no net moment, has a gap that is 0.13 eV wider.", "The band gap is direct, at Γ. Both edges of the gap belong to the majority spin. r²SCAN puts europium's filled 4f states too high, so the real gap may be much wider than r²SCAN's."]}, "run_times": {"relaxation_and_ground_state": ["The learned potential PET-OMat, first guess at the structure, which DFT may not use (10 atoms): 6 s on 4 vCPUs (AMD EPYC).", "r²SCAN single point, 10 runs (spin-polarised): from 15 s (10 atoms, 4×4×4 k-mesh) to 82 s (10 atoms, 384 k-points) on 4 vCPUs (Intel Xeon), summing to 6.8 min.", "r²SCAN single point, 8 runs (spin-polarised): from 14 s (20 atoms, 64 k-points, light settings) to 44 s (20 atoms, 192 k-points) on 16 vCPUs (Intel Xeon), summing to 3.4 min.", "r²SCAN relaxation (10 atoms, 5×5×5 k-mesh, spin-polarised, 6 steps): 14 s on 16 vCPUs (Intel Xeon).", "r²SCAN single point with band energies, 2 runs (10 atoms, 384 k-points, spin-polarised): 15 s (bands at 5 k-points) and 26 s (bands at 176 k-points) on 16 vCPUs (Intel Xeon).", "r²SCAN single point with band energies (10 atoms, 108 k-points, bands at 15 k-points, spin-polarised): 26 s on 4 vCPUs (Intel Xeon).", "r²SCAN+SOC single point with band energies, 2 runs (10 atoms, 108 k-points): 22 s (bands at 15 k-points) and 22 s (with a search for the band edges over many further k-points) on 16 vCPUs (Intel Xeon).", "Together these used 1.8 vCPU-hours."]}}